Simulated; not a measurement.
{"material": "P4₂/m PdS(001) on I4/mmm PbF₄(001)", "family": "junctions of semiconductors and insulators", "design": {"substrate": "PbF4", "film": "PdS", "fit": 1}, "method": "One abrupt interface between two stoichiometric slabs in vacuum, at 0 K, with the film strained to the substrate. Indices are on the axes of each space group's standard setting. Each crystal was relaxed beforehand in r²SCAN+rVV10 in VASP. The learned potential PET-MAD ranked its faces and endings, and with D3 chose the arrangement, and but for magnetic metals and some other magnets set the film's thinning and inner displacements and each slab's far face, which DFT holds as they are. r²SCAN+rVV10 in our DFT code (PAW, 480 eV, dipole correction) relaxed up to 6 Å on each side of the interface, and the same atoms of each slab alone, for up to three pairs of endings. The values are those of the pair with the highest work of separation less the cost of its two cuts, which is the potential's less what the bare slabs gain in DFT. Band edges are those of the unstrained bulk crystals in HSE06, plus any spin–orbit shift from r²SCAN in VASP, lined up by the atoms' potentials in each slab's middle, and followed to the interface along any field there.", "check_against_measurements": {"summary": "The valence offsets were compared with published measurements on 103 pairs, whatever face was measured, and the conduction offsets on 40, many of them derived from measured gaps. They were 0.91 and 0.93 eV off (root mean square). Half of the valence offsets were within 0.38 eV, but 19 missed by over 1 eV, and the worst by 3.9 eV. Sorted afterwards, those with a face that is said to be made neutral by a partly filled plane, or with a warning of a field, did no better than predicting no change, and those with a gap of over 6 eV were about 1.2 eV off. The work and the dipole are unchecked. About a fifth of the library was added after this comparison: most of its magnets, ordered alloys and semimetals, every crystal of over 24 atoms, and those with Pr, Nd or a noble gas.", "properties": {"valence offset": {"bar": "missed, with a mean error in a change of 0.92 eV, against a bar of 0.35 and 1.76 for predicting no change", "least_change_taken_as_resolved": "0.95 eV"}, "conduction offset": {"bar": "missed, with a mean error in a change of 0.70 eV, against a bar of 0.35 and 1.42 for predicting no change", "least_change_taken_as_resolved": "0.95 eV"}}}, "known_limit": "Our DFT code often warns that a k-mesh, which is shifted off Γ, lacks the crystal's symmetry. For 107 bulk crystals with that warning, the HSE06 gaps were within 0.1 eV of VASP's. Its effect on the slabs is untested.", "warnings": ["Nothing tests how far the two crystals would react in time, or whether this interface could be grown. Other faces, endings or oxygen contents can give very different values."], "caution": "Some of these results are doubtful; see the notes after them.", "substrate": {"formula": "PbF4", "space_group": "I4/mmm", "lattice_lengths_A": [4.281, 4.281, 7.691], "face": "(001)", "cells_in_the_ending": 1, "outer_planes_before_relaxing": "F, PbF₂ at 2.0 Å", "on_the_relaxed_bare_face": "each element's outermost atom lies at a depth of 0.0 Å for F and 2.0 Å for Pb", "hse06_gap_eV": 3.76, "r2scan_rvv10_gap_without_spin_orbit_coupling_eV": 2.58, "spin_orbit_coupling_included": true, "bare_ionisation_energy_eV": 12.17, "bare_electron_affinity_eV": 8.41}, "film": {"formula": "PdS", "space_group": "P4_2/m", "lattice_lengths_A": [6.448, 6.448, 6.615], "face": "(001)", "cells_in_the_ending": 2, "outer_planes_before_relaxing": "Pd₃, Pd₂S₈ at 1.7 Å", "on_the_relaxed_bare_face": "each element's outermost atom lies at a depth of 0.0 Å for Pd and 0.7 Å for S", "note": "The lattice lengths are the unstrained crystal's, and the bare levels the strained film's.", "hse06_gap_eV": 0.88, "r2scan_rvv10_gap_without_spin_orbit_coupling_eV": 0.17, "spin_orbit_coupling_included": true, "bare_ionisation_energy_eV": 6.21, "bare_electron_affinity_eV": 5.33}, "fit": "2 cells of PdS(001) on 5 of PbF₄(001), with [1-10] along [120], in 91.6 Å² and 237 atoms; the film is strained by +5.0% and +5.0% in the plane and −4.9% along its normal", "values": {"valence_offset_eV": 2.82, "conduction_offset_eV": -0.05, "work_of_separation_J_per_m2": 0.91, "shortest_distance_across_A": 2.07, "interface_dipole_eV": -3.13, "alignment": "between types I and II, as the two conduction edges are nearly level"}, "standard_errors": {"valence_offset_eV": 0.2, "conduction_offset_eV": 0.2, "interface_dipole_eV": 0.2}, "definitions": {"valence_offset_eV": "The film's valence edge less the substrate's.", "conduction_offset_eV": "The film's conduction edge less the substrate's.", "work_of_separation_J_per_m2": "The energy to part the interface into two relaxed slabs, with the film still strained.", "shortest_distance_across_A": "The shortest distance between an atom of the substrate and one of the film.", "interface_dipole_eV": "How far joining raises the film's levels against the substrate's, from where a common vacuum level puts them.", "standard_errors": "Rough allowances for tied endings, a field in a slab, charge in r²SCAN's bands or a semimetal's gap on the k-mesh. They aren't statistical, and leave out the method's own error."}, "search": ["the learned potential PET-MAD, with D3's dispersion, relaxed 32 placings, and has a work of separation of 1.02 J/m² for this one", "PbF₄ ends, before relaxing and in one cell of its face, in F, PbF₂ at 2.0 Å", "PdS(001) is made neutral by a partly filled outer plane, and ends, before relaxing and in 2 cells of its face, in Pd₃, Pd₂S₈ at 1.7 Å"], "other_endings": [], "bonding": "shortest distance across 2.07 Å (Pd–F, the film's atom first); contacts within 1.17 times their covalent radii and 0.7 Å of both atoms' shortest: Pd–F 6.5 per nm² at 2.07–2.18 Å", "structure": {"cell_A": [[4.281, 8.561, 0.0], [-8.561, 4.281, 0.0], [0.0, 0.0, 56.0]], "symbols": "F Pb F F F F Pb F F F F Pb F F F F Pb F F F F Pb F F F F Pb F F F F Pb F F F F Pb F F F F Pb F F F F Pb F F F F Pb F F F F Pb F F F F Pb F F F F Pb F F F F Pb F F F F Pb F F F F Pb F F F F Pb F F F F Pb F F F F Pb F F F F Pb F F F F Pb F F F F Pb F F F F Pb F F F F Pb F F F Pd Pd Pd S S S S Pd Pd S S S S Pd Pd Pd Pd Pd Pd S S S S Pd Pd S S S S Pd Pd Pd Pd Pd Pd S S S S Pd Pd S S S S Pd Pd Pd Pd Pd Pd S S S S Pd Pd S S S S Pd Pd Pd Pd Pd Pd S S S S Pd Pd S S S S Pd Pd Pd Pd Pd Pd S S S S Pd Pd S S S S Pd Pd Pd Pd Pd Pd S S S S Pd Pd S S S S Pd Pd Pd", "substrate_atoms": 125, "positions_from_the_learned_potential_A": [[-4.29, 4.28, 7.17], [-4.28, 4.28, 9.12], [-4.29, 6.42, 9.08], [-2.14, 4.28, 9.08], [-2.14, 6.42, 11.15], [0.0, 8.57, 11.09], [-2.14, 6.42, 13.12], [-2.14, 4.28, 13.12], [-4.28, 6.42, 13.12], [-4.28, 4.28, 14.98], [-2.14, 6.42, 15.1], [-4.28, 4.28, 16.96], [-4.28, 6.42, 16.96], [-2.14, 4.28, 16.96], [-2.14, 6.42, 18.83], [-0.0, 8.56, 18.94], [-2.14, 6.42, 20.81], [-2.14, 4.28, 20.81], [-4.28, 6.42, 20.81], [-4.46, 4.34, 22.62], [-2.1, 6.4, 22.82], [-4.95, 3.71, 24.44], [-5.14, 5.8, 25.03], [-2.8, 3.96, 24.94], [-2.11, 9.63, 26.43], [-4.29, 8.56, 7.17], [-4.28, 8.56, 9.12], [-4.29, 10.7, 9.08], [-2.14, 8.56, 9.08], [-2.14, 10.7, 11.15], [-4.28, 4.29, 11.09], [-2.14, 10.7, 13.12], [-2.14, 8.56, 13.12], [-4.28, 10.7, 13.12], [-4.28, 8.56, 14.98], [-2.14, 10.7, 15.1], [-4.28, 8.56, 16.96], [-4.28, 10.7, 16.96], [-2.14, 8.56, 16.96], [-2.14, 10.7, 18.83], [-4.28, 4.28, 18.94], [-2.14, 10.7, 20.81], [-2.14, 8.56, 20.81], [-4.28, 10.7, 20.81], [-4.54, 8.47, 22.77], [-2.03, 10.77, 22.85], [-5.03, 7.91, 24.64], [-4.84, 10.11, 24.99], [-3.02, 7.58, 24.99], [-5.08, 3.77, 26.57], [4.27, 8.56, 7.17], [4.28, 8.56, 9.12], [-0.01, 2.14, 9.08], [-6.43, 4.28, 9.08], [-6.42, 6.42, 11.15], [-4.28, 8.57, 11.09], [-6.42, 6.42, 13.12], [-6.42, 4.28, 13.12], [0.0, 2.14, 13.12], [-8.56, 4.28, 14.98], [-6.42, 6.42, 15.1], [0.0, 0.0, 16.96], [0.0, 2.14, 16.96], [-6.42, 4.28, 16.96], [-6.42, 6.42, 18.83], [-4.28, 8.56, 18.94], [-6.42, 6.42, 20.81], [-6.42, 4.28, 20.81], [-0.0, 2.14, 20.81], [-4.33, 12.6, 22.58], [-6.42, 6.49, 22.84], [3.64, 7.88, 24.42], [-0.32, 1.52, 24.65], [-7.05, 3.69, 24.86], [-4.82, 8.13, 26.78], [-0.01, 4.28, 7.17], [-0.0, 4.28, 9.12], [-0.01, 6.42, 9.08], [2.14, 4.28, 9.08], [2.14, 6.42, 11.15], [0.0, 0.0, 11.09], [2.14, 6.42, 13.12], [-6.42, 8.56, 13.12], [0.0, 6.42, 13.12], [0.0, 4.28, 14.98], [2.14, 6.42, 15.1], [-0.0, 4.28, 16.96], [0.0, 6.42, 16.96], [-6.42, 8.56, 16.96], [2.14, 6.42, 18.83], [4.28, 8.56, 18.94], [2.14, 6.42, 20.81], [2.14, 4.28, 20.81], [0.0, 6.42, 20.81], [-0.17, 4.14, 22.91], [2.21, 6.48, 22.85], [-0.71, 3.61, 24.76], [-0.53, 5.55, 25.44], [1.52, 3.68, 25.2], [3.69, 8.12, 26.53], [-0.01, 8.56, 7.17], [-0.0, 8.56, 9.12], [-0.01, 10.7, 9.08], [2.14, 8.56, 9.08], [-2.14, 2.14, 11.15], [0.0, 4.29, 11.09], [-2.14, 2.14, 13.12], [2.14, 8.56, 13.12], [0.0, 10.7, 13.12], [0.0, 8.56, 14.98], [-2.14, 2.14, 15.1], [-0.0, 8.56, 16.96], [0.0, 10.7, 16.96], [2.14, 8.56, 16.96], [-2.14, 2.14, 18.83], [-0.0, 4.28, 18.94], [-2.14, 2.14, 20.81], [2.14, 8.56, 20.81], [0.0, 10.7, 20.81], [-0.08, 8.47, 22.48], [-2.16, 2.2, 22.83], [-0.65, 7.94, 24.4], [-0.15, 10.32, 24.84], [1.67, 8.11, 24.92], [-0.83, 2.91, 26.77], [-3.51, 9.44, 48.34], [-3.1, 5.42, 48.83], [-1.43, 2.92, 48.4], [-3.26, 11.78, 48.13], [-4.25, 7.16, 48.0], [-0.93, 5.27, 48.11], [1.91, 9.29, 47.75], [0.66, 7.15, 47.87], [-5.88, 4.89, 47.89], [-1.27, 8.69, 47.91], [2.54, 5.69, 47.85], [0.84, 2.26, 47.9], [-3.98, 3.48, 47.96], [1.81, 3.89, 46.46], [-4.46, 10.96, 46.31], [-2.73, 7.68, 46.31], [-0.25, 10.24, 46.46], [-2.26, 4.45, 46.3], [-0.63, 1.23, 46.3], [2.61, 5.46, 44.9], [-1.04, 8.62, 44.9], [-3.8, 3.33, 44.89], [1.09, 2.21, 44.94], [0.77, 7.04, 44.74], [-5.65, 4.92, 44.77], [-4.09, 6.77, 44.63], [-2.9, 11.64, 44.66], [2.32, 8.89, 44.6], [-0.78, 5.18, 44.64], [4.0, 8.13, 43.2], [-1.98, 9.95, 43.2], [-5.0, 8.43, 43.2], [-2.42, 5.99, 43.2], [0.16, 3.53, 43.2], [-2.86, 2.01, 43.2], [-2.91, 11.6, 41.74], [-4.08, 6.78, 41.74], [-0.77, 5.18, 41.74], [2.34, 8.92, 41.74], [0.79, 7.05, 41.62], [-5.63, 4.91, 41.62], [-1.08, 8.6, 41.5], [2.66, 5.49, 41.5], [1.06, 2.18, 41.5], [-3.76, 3.35, 41.5], [1.86, 3.84, 40.05], [-4.25, 10.7, 40.05], [-2.73, 7.67, 40.05], [-0.28, 10.26, 40.05], [-2.11, 4.28, 40.05], [-0.59, 1.25, 40.05], [2.66, 5.5, 38.6], [-1.08, 8.6, 38.6], [-3.76, 3.36, 38.6], [1.06, 2.18, 38.6], [0.79, 7.05, 38.48], [-5.63, 4.91, 38.48], [-4.08, 6.78, 38.36], [-2.9, 11.6, 38.36], [2.34, 8.92, 38.36], [-0.76, 5.18, 38.36], [4.0, 8.13, 36.91], [-1.98, 9.95, 36.91], [-5.0, 8.43, 36.91], [-2.42, 5.99, 36.91], [0.16, 3.53, 36.91], [-2.86, 2.01, 36.91], [-2.91, 11.6, 35.46], [-4.08, 6.78, 35.45], [-0.77, 5.18, 35.46], [2.34, 8.92, 35.45], [0.79, 7.05, 35.34], [-5.63, 4.91, 35.34], [-1.08, 8.6, 35.22], [2.66, 5.49, 35.21], [1.06, 2.18, 35.22], [-3.76, 3.35, 35.21], [1.86, 3.84, 33.76], [-4.25, 10.7, 33.76], [-2.73, 7.67, 33.76], [-0.28, 10.26, 33.76], [-2.11, 4.28, 33.76], [-0.59, 1.25, 33.76], [2.63, 5.54, 32.39], [-1.09, 8.61, 32.32], [-3.79, 3.39, 32.34], [1.07, 2.16, 32.28], [0.78, 7.07, 32.24], [-5.65, 4.91, 32.18], [-4.07, 6.77, 32.08], [-2.92, 11.59, 31.98], [2.32, 8.92, 32.08], [-0.72, 5.15, 32.1], [3.96, 8.17, 30.48], [-1.85, 9.91, 30.58], [-4.94, 8.6, 30.71], [-2.28, 6.04, 30.65], [0.33, 3.63, 30.59], [-2.92, 2.06, 30.66], [-7.26, 3.83, 28.78], [-3.87, 7.0, 29.3], [-0.53, 5.35, 29.22], [2.3, 9.16, 29.07], [0.91, 7.18, 29.25], [-5.5, 5.27, 29.19], [-1.02, 8.67, 28.87], [3.02, 6.15, 29.37], [-7.13, 6.92, 28.83], [-3.87, 3.41, 29.05], [-2.97, 8.27, 27.73], [-0.86, 10.63, 27.76], [0.14, 1.19, 27.7]], "relaxed_positions_A": [[-4.29, 4.28, 7.17], [-4.28, 4.28, 9.12], [-4.29, 6.42, 9.08], [-2.14, 4.28, 9.08], [-2.14, 6.42, 11.15], [0.0, 8.57, 11.09], [-2.14, 6.42, 13.12], [-2.14, 4.28, 13.12], [-4.28, 6.42, 13.12], [-4.28, 4.28, 14.98], [-2.14, 6.42, 15.1], [-4.28, 4.28, 16.96], [-4.28, 6.42, 16.96], [-2.14, 4.28, 16.96], [-2.14, 6.42, 18.83], [0.0, 8.56, 18.94], [-2.14, 6.42, 20.81], [-2.14, 4.28, 20.81], [-4.28, 6.42, 20.81], [-4.44, 4.38, 22.62], [-2.09, 6.39, 22.82], [-4.96, 3.69, 24.42], [-5.17, 5.79, 25.01], [-2.81, 3.98, 24.91], [-2.08, 9.6, 26.38], [-4.29, 8.56, 7.17], [-4.28, 8.56, 9.12], [-4.29, 10.7, 9.08], [-2.14, 8.56, 9.08], [-2.14, 10.7, 11.15], [-4.28, 4.29, 11.09], [-2.14, 10.7, 13.12], [-2.14, 8.56, 13.12], [-4.28, 10.7, 13.12], [-4.28, 8.56, 14.98], [-2.14, 10.7, 15.1], [-4.28, 8.56, 16.96], [-4.28, 10.7, 16.96], [-2.14, 8.56, 16.96], [-2.14, 10.7, 18.83], [-4.28, 4.28, 18.94], [-2.14, 10.7, 20.81], [-2.14, 8.56, 20.81], [-4.28, 10.7, 20.81], [-4.49, 8.49, 22.76], [-1.96, 10.8, 22.86], [-5.03, 7.89, 24.61], [-4.84, 10.09, 24.97], [-3.03, 7.53, 24.97], [-5.08, 3.75, 26.55], [4.27, 8.56, 7.17], [4.28, 8.56, 9.12], [-0.01, 2.14, 9.08], [-6.43, 4.28, 9.08], [-6.42, 6.42, 11.15], [-4.28, 8.57, 11.09], [-6.42, 6.42, 13.12], [-6.42, 4.28, 13.12], [0.0, 2.14, 13.12], [-8.56, 4.28, 14.98], [-6.42, 6.42, 15.1], [0.0, 0.0, 16.96], [0.0, 2.14, 16.96], [-6.42, 4.28, 16.96], [-6.42, 6.42, 18.83], [-4.28, 8.56, 18.94], [-6.42, 6.42, 20.81], [-6.42, 4.28, 20.81], [0.0, 2.14, 20.81], [-4.3, 12.6, 22.56], [-6.39, 6.55, 22.84], [3.63, 7.87, 24.4], [-0.31, 1.51, 24.58], [-7.07, 3.67, 24.85], [-4.83, 8.12, 26.75], [-0.01, 4.28, 7.17], [-0.0, 4.28, 9.12], [-0.01, 6.42, 9.08], [2.14, 4.28, 9.08], [2.14, 6.42, 11.15], [0.0, 0.0, 11.09], [2.14, 6.42, 13.12], [-6.42, 8.56, 13.12], [0.0, 6.42, 13.12], [0.0, 4.28, 14.98], [2.14, 6.42, 15.1], [0.0, 4.28, 16.96], [0.0, 6.42, 16.96], [-6.42, 8.56, 16.96], [2.14, 6.42, 18.83], [4.28, 8.56, 18.94], [2.14, 6.42, 20.81], [2.14, 4.28, 20.81], [0.0, 6.42, 20.81], [-0.15, 4.12, 22.88], [2.23, 6.5, 22.86], [-0.72, 3.6, 24.73], [-0.53, 5.55, 25.38], [1.5, 3.68, 25.17], [3.66, 8.14, 26.5], [-0.01, 8.56, 7.17], [-0.0, 8.56, 9.12], [-0.01, 10.7, 9.08], [2.14, 8.56, 9.08], [-2.14, 2.14, 11.15], [0.0, 4.29, 11.09], [-2.14, 2.14, 13.12], [2.14, 8.56, 13.12], [0.0, 10.7, 13.12], [0.0, 8.56, 14.98], [-2.14, 2.14, 15.1], [0.0, 8.56, 16.96], [0.0, 10.7, 16.96], [2.14, 8.56, 16.96], [-2.14, 2.14, 18.83], [0.0, 4.28, 18.94], [-2.14, 2.14, 20.81], [2.14, 8.56, 20.81], [0.0, 10.7, 20.81], [-0.1, 8.47, 22.49], [-2.17, 2.22, 22.83], [-0.67, 7.95, 24.43], [-0.09, 10.32, 24.83], [1.65, 8.14, 24.89], [-0.84, 2.87, 26.72], [-3.53, 9.43, 48.33], [-3.12, 5.41, 48.83], [-1.45, 2.91, 48.4], [-3.29, 11.76, 48.12], [-4.28, 7.15, 47.99], [-0.96, 5.25, 48.11], [1.89, 9.28, 47.75], [0.63, 7.13, 47.86], [-5.9, 4.87, 47.88], [-1.3, 8.68, 47.9], [2.52, 5.68, 47.85], [0.82, 2.25, 47.9], [-4.0, 3.46, 47.96], [1.79, 3.87, 46.45], [-4.48, 10.94, 46.3], [-2.75, 7.67, 46.31], [-0.28, 10.23, 46.46], [-2.28, 4.44, 46.3], [-0.65, 1.21, 46.29], [2.58, 5.45, 44.89], [-1.07, 8.6, 44.9], [-3.82, 3.31, 44.89], [1.07, 2.2, 44.94], [0.74, 7.02, 44.74], [-5.67, 4.9, 44.76], [-4.12, 6.75, 44.63], [-2.93, 11.62, 44.66], [2.3, 8.87, 44.6], [-0.8, 5.17, 44.64], [3.98, 8.11, 43.19], [-2.0, 9.93, 43.19], [-5.03, 8.42, 43.19], [-2.45, 5.97, 43.19], [0.14, 3.51, 43.19], [-2.89, 1.99, 43.19], [-2.93, 11.58, 41.74], [-4.1, 6.77, 41.74], [-0.79, 5.16, 41.74], [2.32, 8.91, 41.74], [0.77, 7.03, 41.62], [-5.66, 4.89, 41.62], [-1.11, 8.59, 41.5], [2.64, 5.48, 41.5], [1.03, 2.17, 41.5], [-3.78, 3.34, 41.5], [1.84, 3.82, 40.05], [-4.28, 10.69, 40.05], [-2.75, 7.66, 40.05], [-0.3, 10.24, 40.05], [-2.14, 4.27, 40.05], [-0.61, 1.24, 40.05], [2.64, 5.48, 38.59], [-1.1, 8.58, 38.59], [-3.78, 3.34, 38.59], [1.04, 2.16, 38.59], [0.77, 7.03, 38.48], [-5.65, 4.89, 38.48], [-4.1, 6.77, 38.36], [-2.93, 11.58, 38.36], [2.32, 8.91, 38.36], [-0.79, 5.16, 38.36], [3.98, 8.11, 36.91], [-2.0, 9.93, 36.9], [-5.03, 8.42, 36.9], [-2.45, 5.97, 36.91], [0.14, 3.51, 36.9], [-2.89, 1.99, 36.9], [-2.93, 11.58, 35.45], [-4.1, 6.77, 35.45], [-0.79, 5.16, 35.45], [2.32, 8.91, 35.45], [0.77, 7.03, 35.33], [-5.66, 4.89, 35.33], [-1.11, 8.59, 35.21], [2.64, 5.48, 35.21], [1.03, 2.17, 35.21], [-3.78, 3.34, 35.21], [1.84, 3.82, 33.76], [-4.28, 10.69, 33.76], [-2.75, 7.66, 33.76], [-0.3, 10.24, 33.76], [-2.14, 4.27, 33.76], [-0.61, 1.24, 33.76], [2.6, 5.53, 32.38], [-1.11, 8.6, 32.31], [-3.83, 3.37, 32.32], [1.04, 2.14, 32.25], [0.75, 7.07, 32.21], [-5.67, 4.89, 32.14], [-4.1, 6.76, 32.05], [-2.94, 11.56, 31.94], [2.31, 8.9, 32.05], [-0.75, 5.16, 32.1], [3.96, 8.16, 30.43], [-1.87, 9.9, 30.56], [-4.95, 8.62, 30.68], [-2.3, 6.04, 30.62], [0.32, 3.65, 30.58], [-2.92, 2.07, 30.63], [-7.26, 3.81, 28.72], [-3.87, 7.01, 29.25], [-0.51, 5.37, 29.2], [2.29, 9.16, 29.07], [0.92, 7.21, 29.15], [-5.5, 5.25, 29.15], [-1.02, 8.67, 28.85], [3.05, 6.17, 29.3], [-7.14, 6.91, 28.81], [-3.86, 3.42, 29.01], [-2.95, 8.25, 27.68], [-0.83, 10.6, 27.71], [0.14, 1.17, 27.66]], "largest_force_eV_per_A": 0.033}, "notes_on_the_results": {"warnings": ["PdS's bare levels, and so the dipole, are those of its partly filled plane, and may be far from a real surface's. So may the line-up, where the crystals hardly bond.", "In r²SCAN's narrower gaps the two crystals' bands overlap, so charge that passes between them may make the offsets too small.", "The joined cell has rearranged, moving an atom of F in PbF₄ by 2.3 Å, and another search could end elsewhere.", "The crystals have begun to react or mix, and the values include that. These atoms have lost at least half of their shortest bonds to their own crystal, and are bonded to the other: 1 F of PbF₄ (from Pb to Pd).", "The calculated cell of PbF₄ differs in shape from its measured one by over 5%, so the fit and the strains may not be the real crystal's.", "Alone, the slab of PdS has rearranged, moving an atom of Pd by 2.0 Å. Its bare levels are that slab's, and the work is measured against it."]}, "run_times": ["structure search with the learned potential PET-MAD and D3 (237 atoms): 888 s on 16 vCPUs (Intel Xeon).", "r²SCAN+rVV10 potentials and edges of a bulk crystal in our DFT code, 2 runs (5 to 16 atoms): 5 to 8 s each on 16 vCPUs (AMD EPYC, Intel Xeon).", "HSE06 band edges of a bulk crystal in our DFT code, 2 runs (5 to 16 atoms): 6 to 10 s each on 16 vCPUs (AMD EPYC).", "r²SCAN+rVV10 relaxation of a slab in our DFT code, 3 runs (112 to 237 atoms): 104 to 961 s each on 16 vCPUs (Intel Xeon).", "r²SCAN+rVV10 single point of a slab in our DFT code, 3 runs (112 to 237 atoms): 54 to 368 s each on 16 vCPUs (Intel Xeon)."]}